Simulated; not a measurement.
{"formula": "Sr2TiO4", "space_group": "I4/mmm", "property": "Raman spectrum", "method": {"name": "harmonic modes at Γ, from force constants, Born charges and Raman tensors by perturbation theory in r²SCAN, with Placzek's formula for a powder's areas at 532 nm and 300 K, off resonance", "program": "The DFT code, with our own scripts for the modes, their symmetries and their areas", "known_error": "In our tests on 40 insulators, half of 110 measured Raman lines were met within 1.4%, and nine in ten within 7%; the line of largest area was the one that is measured strongest in 8 of 10 crystals (whose spectra we took from memory), and no efficiency was set against a measured one."}, "notes": ["Strongest means of largest area. Widths aren't calculated, and a narrow line may stand taller.", "The remaining notes are on the crystal's structure and ground state.", "The gap in r²SCAN is typically 20 to 30% too narrow, by our tests."], "caution": "Some of these results are doubtful; see the notes after them.", "values": {"lines_allowed_by_symmetry": 4, "strongest_line_cm-1": 564, "strongest_line_percent_of_area": 69, "strongest_line_efficiency_1e-9_per_cm_per_sr": 230, "total_efficiency_1e-9_per_cm_per_sr": 340, "lines": [{"frequency_cm-1": 117, "symmetry": "Eg", "area_percent_of_strongest": 4, "kinetic_energy_and_motion": "Sr 99%"}, {"frequency_cm-1": 204, "symmetry": "A1g", "area_percent_of_strongest": 30, "kinetic_energy_and_motion": "Sr 99%"}, {"frequency_cm-1": 279, "symmetry": "Eg", "area_percent_of_strongest": 12, "kinetic_energy_and_motion": "O 99%"}, {"frequency_cm-1": 564, "symmetry": "A1g", "area_percent_of_strongest": 100, "kinetic_energy_and_motion": "O 99%; stretches Ti–O"}], "optical_modes_by_where_symmetry_allows_them": {"Raman": "2A1g + 2Eg", "infrared": "3A2u + 4Eu", "neither Raman nor infrared": "B2u"}, "mean_electronic_permittivity": 4.55}, "measured": ["Measured: electronic permittivity 4.5 (powder, infrared reflectivity fit)."], "structure": {"cell": {"a": 3.889, "c": 12.586}, "sites": [["Sr", "4e", 0, 0, 0.3547], ["Ti", "2a", 0, 0, 0], ["O", "4c", 0, 0.5, 0], ["O", "4e", 0, 0, 0.1578]], "relaxed_in": "r²SCAN", "starting_structure": "a measured one from the Crystallography Open Database"}, "ground_state": {"method": "r²SCAN", "program": "dft", "energy_above_hull_meV_per_atom": 0, "magnetic_order": "none"}, "notes_on_the_results": {"notes": ["This crystal's measured lines, matched by symmetry and order, are as quoted by Fennie and Rabe (arXiv:cond-mat/0305266).", "With a least direct gap of only 2.59 eV in r²SCAN, the Raman strengths are rough, and in our test a gap of 1.2 eV gave ZnO the wrong strongest line. They grow fast as a gap narrows, so any error in the gap shows in them, and a laser of 2.33 eV that is near the real gap, or above it, gives other strengths, by resonance.", "A separate calculation of its harmonic spectrum, by frozen waves, found no imaginary mode at its own wavevectors.", "The remaining notes are on the crystal's structure and ground state.", "Learned potentials relaxed some other structures of this formula and put them higher, and DFT didn't calculate them, so one may still be lower."]}, "run_times": {"this_property": ["r²SCAN DFPT Γ-point phonons, permittivity and Born charges with their ground state (7 atoms, 147 k-points, 256-point k-mesh for the field's response in a reduced basis): 11 min on 4 vCPUs (Intel Xeon).", "r²SCAN DFPT Raman tensors and χ⁽²⁾ with their ground state (7 atoms, 6×6×6 k-mesh, 640-point k-mesh for the field's response in a reduced basis): 7.7 min on 16 vCPUs (AMD EPYC).", "Together these used 2.8 vCPU-hours."]}}